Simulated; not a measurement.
{"property": "formation energy and charge levels of a defect in a 2D semiconductor or insulator", "host": "monolayer PtSe₂ (1T)", "formula": "PtSe2", "defect": "Ta on a site of Pt beside a vacancy on a site of Se", "symbol": "Ta_Pt–v_Se", "series": ["Atoms on a site of Pt, beside a vacancy on a site of Se, in monolayer PtSe₂, with what is put in changing", "Monolayers with Ta on the site of a cation beside a vacancy on the site of an anion, with the host changing"], "method": "Plane-wave PAW DFT in our DFT code, on a free-standing monolayer that repeats only in its plane, with no symmetry and no vibrations. r²SCAN+rVV10 made 62 rough relaxations in a cell of 36 sites at one k-point, from different sites, remade bonds, random moves and net spins, and from the lowest neutral shapes among 120 relaxations in a learned potential. The search had no starts from the learned potential PET-MAD. In 3,051 other cases its starts gave a neutral form over 0.1 eV (4% of a typical gap) below the other first starts' in 1.0%, and such a form of another defect in 2.4%. That test covered only neutral states. r²SCAN+rVV10 relaxed the lowest few at each charge in the main cell of 75 sites at Γ, and HSE06, which has no dispersion here, relaxed the lowest few of those, and each charge's shape at the next. r²SCAN+rVV10 also tried HSE06's lowest. rev-vdW-DF2 relaxed only r²SCAN+rVV10's lowest, or failing that HSE06's. Each of these three functionals has its own lattice, which is held. Forces were brought under 0.025 eV/Å. The charges from −2 to +2 were tried. The screened hybrid is a single point on HSE06's structure. It is r²SCAN with a share of exact exchange that follows the sheet's calculated screening, from 6% at short range to 100% at long range. Spin–orbit coupling is only in the values that name it, which are single points with any moment along the normal. Each listed charge's lowest state in the main cell was tested by our DFT code's search for lower electronic states. A charged cell is corrected to a lone defect by our own form of the dielectric-slab correction (after Komsa and others, Phys. Rev. X 4, 031044), with r²SCAN+rVV10's static polarisabilities and the far atoms' potentials.", "lab_check_and_known_error": "This kind missed its lab check for levels, sites and ionisation energies, and passed it for the type of doping. The levels were measured by tunnelling in Mo and W dichalcogenides on substrates, while these sheets are free, and are themselves uncertain by 0.1 to 0.35 eV. With spin–orbit shifts added, HSE06's one-electron levels missed 21 measured depths by 0.30 eV on average (14% of the gap, against a mark of 10%), mostly by being shallower, and ordered 87% of clearly different pairs rightly. Its charge transition levels missed 12 by 0.29 eV (15%), the screened hybrid's by 0.27 (14%), and both ordered only 55% rightly. HSE06 had the measured type of doping in 24 of 26 cases, and the site, shape or spin in 10 of 14, some of them measured on thicker crystals, and two hosts' ionisation energies missed by 3% on average. Before doubtful measurements were set aside those were 25 of 29, 10 of 15 and, for three hosts, 6%. No formation energy was checked against a measurement. In r²SCAN+rVV10, and mostly in Mo and W dichalcogenides, a cell about twice as large moved formation energies and levels by 0.02 eV on average (under 1% of the mean energy or gap), though a shallow carrier's can move by 0.2. In that functional VASP repeated 49 formation energies to 0.02 eV on average (0.7% of their mean size), and 99 levels to under 0.01 eV (0.3% of the gap). In 59 cases from across this kind, a search with three times the starts found an HSE06 state that was over 0.1 eV lower (4% of a typical gap) at 10 of 195 charges, by up to 0.85 eV, though at none in a Mo or W dichalcogenide.", "definitions": "A defect counts as named while its guests stay near their sites and no other atom leaves its own by most of a bond. Other defects of the same atoms, such as swaps, weren't searched in full. Charge transition levels are thermodynamic, between the lowest shapes and spins found at each charge, and include the weakly screened energy of charging a sheet in vacuum. Of the band gaps, only the screened hybrid's and G₀W₀'s have that energy too, so a level just beyond another method's edge (a negative depth) can be inside a free sheet's gap. The screened hybrid's depths can be a few tenths of an eV too large, as its gap is mostly wider than G₀W₀'s and lacks spin–orbit coupling. A substrate or a dielectric would narrow the gap, and make donors and acceptors shallower. A carrier spreads over the cell if its mean weight on the outer half of the atoms is over 60% of that on all. A charge that is only such a carrier isn't counted, and a method that doesn't hold a charge has no value for its levels. A defect that is positive at mid-gap acts as a donor, and one that is negative as an acceptor, while a neutral one may still be a deep trap. There two charges are given where a level lies within 0.1 eV, and a neutral defect's spread carrier counts as given up. The screening length is 2π times the in-plane polarisability. One-electron levels are Kohn–Sham eigenvalues above that method's valence band, aligned by the far atoms with no charge correction. They're among the ten bands on either side of the last filled one, less those that spread over the cell. Without spin or spin–orbit coupling each holds two electrons. HSE06's solid reservoirs have r²SCAN+rVV10's cells, which are scaled to its own minimum unless they hold layers, chains or molecules. In a limit that is rich in one of the host's elements, the monolayer sets the other's, and no further compound is considered. A method in which the monolayer is unstable against its elements has no such limits. Heights count from the bent sheet, and nearest atoms are in Å from the defect's middle, with z along the normal. Moments are Hirshfeld's. A small v is a vacancy.", "notes": ["HSE06 suits metals poorly, so its formation energies that rest on metallic Pt are less sure, though the levels don't rest on that. In HSE06, r²SCAN+rVV10 and rev-vdW-DF2 that metal has a cohesion of about 4.9, 6.1 and 5.9 eV an atom.", "Ta_Pt–v_Se(+1) has opposed moments in HSE06, which favours them, so it may be a broken-symmetry stand-in for the true spin state. Its largest moment is 0.3 μB there, and 0.1 in r²SCAN+rVV10.", "Ta_Pt–v_Se(0) has opposed moments in HSE06, which favours them, so it may be a broken-symmetry stand-in for the true spin state. Its largest moment is 0.7 μB there, and 0.2 in r²SCAN+rVV10.", "Ta_Pt–v_Se(-1) has another spin within 0.05 eV in HSE06, so its spin is undecided.", "Ta_Pt–v_Se(-1) has opposed moments in HSE06, which favours them, so it may be a broken-symmetry stand-in for the true spin state. Its largest moment is 0.7 μB there, and 0.5 in r²SCAN+rVV10.", "In HSE06 the level to the charge -2 lies well inside the conduction band, and isn't listed.", "In the screened hybrid the charge +2 is stable over less than 0.15 eV, which is within the method's error."], "host_values": {"lattice_constants_Å": {"HSE06": [3.692], "r²SCAN+rVV10": [3.684], "rev-vdW-DF2": [3.719]}, "bonds_in_HSE06_Å": {"Pt–Se": [2.5]}, "band_gap_eV": {"HSE06": 1.98, "screened hybrid": 2.47, "r²SCAN+rVV10": 1.57, "rev-vdW-DF2": 1.3, "r²SCAN+rVV10 with spin–orbit coupling": 1.4, "G₀W₀ from r²SCAN, on HSE06's structure": 2.35}, "valence_band_from_the_vacuum_eV": {"HSE06": -6.13, "screened hybrid": -6.44, "r²SCAN+rVV10": -5.95, "rev-vdW-DF2": -5.86, "r²SCAN+rVV10 with spin–orbit coupling": -5.75}, "static_screening_length_in_r²SCAN+rVV10_Å": 45.9, "formation_energy_eV_per_formula_unit": {"HSE06": -1.55, "r²SCAN+rVV10": -1.06, "rev-vdW-DF2": -0.88}}, "formation_energy_when_neutral_eV": {"caution": "Some of these results are doubtful; see the notes after them.", "from bcc Ta, fcc Pt and solid Se (P3_121)": {"HSE06": 1.44, "r²SCAN+rVV10": 1.29, "rev-vdW-DF2": 1.2}, "on the two limits": "They are lower bounds, since a guest's own compounds with the host's elements may form first, which can raise them by several eV.", "Pt-rich, with Ta from bcc Ta": {"HSE06": 0.66, "r²SCAN+rVV10": 0.76, "rev-vdW-DF2": 0.76}, "Se-rich, with Ta from bcc Ta": {"HSE06": -0.11, "r²SCAN+rVV10": 0.22, "rev-vdW-DF2": 0.33}, "notes_on_the_results": {"caution": ["The defect overlaps its images, so this value depends on the cell's size. In r²SCAN+rVV10 it moves by +0.23 eV from Γ to the zone's boundary."]}}, "energy_to_part_it_into_its_two_neutral_defects_eV": {"HSE06": 0.31, "r²SCAN+rVV10": 0.21, "rev-vdW-DF2": 0.2}, "charge_with_the_Fermi_level_at_mid_gap": {"HSE06": "+1 or 0", "screened hybrid": "+1", "r²SCAN+rVV10": "+1 or 0", "rev-vdW-DF2": "+1 or 0"}, "charges_stable_within_the_gap": {"HSE06": [1, 0, -1], "screened hybrid": [2, 1, 0, -1]}, "charge_transition_levels": [{"transition": "(+2/+1)", "from_the_vacuum_eV": {"HSE06": -6.29, "screened hybrid": -6.3, "r²SCAN+rVV10": -6.3, "rev-vdW-DF2": -6.33, "r²SCAN+rVV10 with spin–orbit coupling": -6.28}, "above_the_valence_band_eV": {"HSE06": -0.16, "screened hybrid": 0.14, "r²SCAN+rVV10": -0.35, "rev-vdW-DF2": -0.46, "r²SCAN+rVV10 with spin–orbit coupling": -0.53}, "below_the_conduction_band_eV": {"HSE06": 2.14, "screened hybrid": 2.33, "r²SCAN+rVV10": 1.92, "rev-vdW-DF2": 1.77, "r²SCAN+rVV10 with spin–orbit coupling": 1.93}}, {"transition": "(+1/0)", "from_the_vacuum_eV": {"HSE06": -5.11, "screened hybrid": -5.11, "r²SCAN+rVV10": -5.11, "rev-vdW-DF2": -5.15, "r²SCAN+rVV10 with spin–orbit coupling": -5.09}, "above_the_valence_band_eV": {"HSE06": 1.03, "screened hybrid": 1.34, "r²SCAN+rVV10": 0.84, "rev-vdW-DF2": 0.71, "r²SCAN+rVV10 with spin–orbit coupling": 0.66}, "below_the_conduction_band_eV": {"HSE06": 0.95, "screened hybrid": 1.14, "r²SCAN+rVV10": 0.73, "rev-vdW-DF2": 0.59, "r²SCAN+rVV10 with spin–orbit coupling": 0.74}}, {"transition": "(0/-1)", "from_the_vacuum_eV": {"HSE06": -4.38, "screened hybrid": -4.38, "r²SCAN+rVV10": -4.37, "rev-vdW-DF2": -4.42, "r²SCAN+rVV10 with spin–orbit coupling": -4.37}, "above_the_valence_band_eV": {"HSE06": 1.75, "screened hybrid": 2.06, "r²SCAN+rVV10": 1.58, "rev-vdW-DF2": 1.44, "r²SCAN+rVV10 with spin–orbit coupling": 1.38}, "below_the_conduction_band_eV": {"HSE06": 0.22, "screened hybrid": 0.41, "r²SCAN+rVV10": -0.01, "rev-vdW-DF2": -0.14, "r²SCAN+rVV10 with spin–orbit coupling": 0.01}}], "agreement_of_the_methods": "HSE06, r²SCAN+rVV10 and rev-vdW-DF2 agree on the sign of the formation energy from the elements, and span 0.24 eV, or 17% of the largest. HSE06, screened hybrid, r²SCAN+rVV10 and rev-vdW-DF2 agree on its charge at mid-gap, though a level lies close to there. From the vacuum, the 4 functionals' (+2/+1) levels span 0.04 eV, or 2% of HSE06's gap. From the vacuum, the 4 functionals' (+1/0) levels span 0.04 eV, or 2% of HSE06's gap. From the vacuum, the 4 functionals' (0/-1) levels span 0.05 eV, or 3% of HSE06's gap.", "states": [{"charge": 2, "method": "HSE06", "net_spin_μB": 1, "structure": "One Ta lies 0.26 Å along the normal and 0.54 Å sideways from a site of Pt, with 5 Se at 2.41, 2.52, 2.55 (×2) and 2.59 Å and 3 Pt at 3.20, 3.26 and 3.60 Å. A site of Se is empty, and around it Pt–Pt is 3.58 Å, against 3.69 Å in the perfect sheet. The two sites are 2.50 Å apart.", "largest_moments_μB": ["Se 0.20", "Pt 0.17", "Se 0.17", "Pt 0.15"], "Bader_charges_e": ["Ta +1.90"], "one_electron_levels_in_the_gap_eV": {"HSE06": ["0.40: up, filled, 65% on Se, 33% on Pt", "1.26: up, empty, 57% on Se, 42% on Pt", "1.66: up, empty, 49% on Se, 30% on Pt, 22% on Ta", "1.70: up, empty, 48% on Se, 26% on Pt, 25% on Ta", "1.85: up, empty, 60% on Se, 36% on Pt, 5% on Ta", "1.07: down, empty, 60% on Se, 36% on Pt", "1.65: down, empty, 46% on Se, 29% on Pt, 24% on Ta", "1.75 (×2): down, empty, 54% on Se, 34% on Pt, 12% on Ta", "1.91: down, empty, 59% on Se, 38% on Pt"], "r²SCAN+rVV10 with spin–orbit coupling": ["0.15: filled", "0.46: empty", "0.79: empty", "1.02: empty", "1.05: empty", "1.10 (×2): empty", "1.15: empty", "1.22: empty", "1.27: empty", "1.39: empty"]}, "charge_correction_eV": 2.89, "nearest_atoms": ["Ta 0.04 -1.33 -0.31", "Se -1.77 0.24 -1.30", "Se -0.01 -3.26 -1.77", "Se 1.71 0.27 -1.37", "Se -1.83 -1.88 1.34", "Pt -1.83 2.41 -0.05", "Pt 1.75 2.42 -0.06", "Se 1.78 -1.93 1.40", "Pt 1.79 -4.00 -0.08", "Pt -1.84 -3.99 -0.09", "Se -0.04 3.50 -1.34", "Se 3.56 1.33 1.28", "Pt 3.59 -0.81 -0.02", "Se -3.64 1.33 1.29", "Pt -3.68 -0.80 -0.01", "Se -1.86 4.48 1.28", "Se 1.79 4.48 1.27"]}, {"charge": 1, "method": "HSE06", "net_spin_μB": 0, "structure": "One Ta lies 0.27 Å along the normal and 0.52 Å sideways from a site of Pt, with 5 Se at 2.42, 2.52, 2.54 and 2.58 (×2) Å and 3 Pt at 3.21, 3.28 and 3.58 Å. A site of Se is empty, and around it Pt–Pt is 3.59 Å, against 3.69 Å in the perfect sheet. The two sites are 2.50 Å apart.", "largest_moments_μB": ["Se 0.33", "Se -0.33", "Pt -0.30", "Pt 0.30"], "Bader_charges_e": ["Ta +1.90"], "one_electron_levels_in_the_gap_eV": {"HSE06": ["0.47: up, filled, 65% on Se, 33% on Pt", "1.63: up, empty, 54% on Se, 33% on Pt, 13% on Ta", "1.68: up, empty, 48% on Se, 30% on Pt, 22% on Ta", "1.79: up, empty, 55% on Se, 33% on Pt, 11% on Ta", "1.89: up, empty, 58% on Se, 39% on Pt", "0.48: down, filled, 65% on Se, 34% on Pt", "1.63: down, empty, 56% on Se, 33% on Pt, 11% on Ta", "1.70: down, empty, 44% on Se, 30% on Ta, 26% on Pt", "1.78: down, empty, 58% on Se, 36% on Pt, 6% on Ta", "1.88: down, empty, 57% on Se, 38% on Pt, 5% on Ta"], "r²SCAN+rVV10 with spin–orbit coupling": ["0.41: filled", "0.44: filled", "1.04 (×2): empty", "1.12 (×2): empty", "1.17 (×2): empty", "1.25 (×2): empty"]}, "charge_correction_eV": 0.73, "nearest_atoms": ["Ta 0.04 -1.32 -0.32", "Se -1.78 0.23 -1.30", "Se -0.02 -3.26 -1.75", "Se -1.83 -1.88 1.33", "Se 1.71 0.27 -1.38", "Pt -1.84 2.39 -0.04", "Pt 1.75 2.40 -0.07", "Se 1.78 -1.93 1.40", "Pt 1.78 -4.01 -0.08", "Pt -1.85 -3.99 -0.08", "Se -0.05 3.47 -1.32", "Pt 3.58 -0.82 -0.03", "Se 3.57 1.32 1.26", "Se -3.67 1.33 1.28", "Pt -3.69 -0.81 -0.01", "Se 1.79 4.47 1.26", "Se -1.88 4.47 1.26"], "next_states_found": [{"higher_by_eV": {"HSE06": 0.14}, "net_spin_μB": 2, "structure": "One Ta lies 0.26 Å along the normal and 0.53 Å sideways from a site of Pt, with 5 Se at 2.41, 2.52 (×2) and 2.58 (×2) Å and 3 Pt at 3.19, 3.28 and 3.58 Å. A site of Se is empty, and around it Pt–Pt is 3.65 Å, against 3.69 Å in the perfect sheet. The two sites are 2.50 Å apart."}]}, {"charge": 0, "method": "HSE06", "net_spin_μB": 1, "structure": "One Ta lies 0.27 Å along the normal and 0.54 Å sideways from a site of Pt, with 5 Se at 2.43, 2.55 (×2) and 2.59 (×2) Å and 2 Pt at 3.23 Å. A site of Se is empty, and around it Pt–Pt is 3.62 Å, against 3.69 Å in the perfect sheet. The two sites are 2.50 Å apart.", "largest_moments_μB": ["Ta 0.65", "Se -0.34", "Se 0.34", "Pt 0.32", "Pt -0.32", "Pt 0.07", "Pt 0.06"], "Bader_charges_e": ["Ta +1.74"], "one_electron_levels_in_the_gap_eV": {"HSE06": ["0.49: up, filled, 65% on Se, 34% on Pt", "1.04: up, filled, 46% on Ta, 36% on Se, 17% on Pt", "1.73: up, empty, 57% on Se, 37% on Pt, 6% on Ta", "1.87: up, empty, 58% on Se, 37% on Pt, 5% on Ta", "0.50: down, filled, 65% on Se, 34% on Pt", "1.75: down, empty, 58% on Se, 38% on Pt", "1.88: down, empty, 58% on Se, 37% on Pt"], "r²SCAN+rVV10 with spin–orbit coupling": ["0.40: filled", "0.70: filled", "0.88: filled", "1.12 (×2): empty", "1.19 (×2): empty", "1.23 (×2): empty"]}, "nearest_atoms": ["Ta 0.00 -1.34 -0.33", "Se 0.00 -3.29 -1.77", "Se 1.81 0.25 -1.30", "Se -1.80 0.25 -1.30", "Pt -1.81 2.40 -0.04", "Pt 1.81 2.40 -0.04", "Se 1.86 -1.88 1.33", "Se -1.86 -1.89 1.33", "Pt -1.83 -3.99 -0.10", "Pt 1.83 -3.99 -0.10", "Se 0.00 3.45 -1.30", "Se 3.64 1.35 1.28", "Se -3.64 1.34 1.28", "Se 1.84 4.49 1.26", "Se -1.83 4.49 1.27", "Pt -3.68 -0.79 -0.01", "Pt 3.69 -0.79 -0.01"], "next_states_found": [{"higher_by_eV": {"HSE06": 0.12}, "net_spin_μB": 3, "structure": "One Ta lies 0.26 Å along the normal and 0.56 Å sideways from a site of Pt, with 5 Se at 2.42, 2.55 (×2) and 2.59 (×2) Å and 2 Pt at 3.21 Å. A site of Se is empty, and around it Pt–Pt is 3.68 Å, against 3.69 Å in the perfect sheet. The two sites are 2.50 Å apart."}]}, {"charge": -1, "method": "HSE06", "net_spin_μB": 0, "structure": "One Ta lies 0.27 Å along the normal and 0.52 Å sideways from a site of Pt, with 5 Se at 2.43, 2.56 (×3) and 2.59 Å and 2 Pt at 3.24 Å. A site of Se is empty, and around it Pt–Pt is 3.59 Å, against 3.69 Å in the perfect sheet. The two sites are 2.50 Å apart. Of the host's atoms, these have drawn apart: Pt–Se from 2.50 to 3.04 Å.", "largest_moments_μB": ["Ta 0.65", "Pt -0.36", "Se -0.35", "Pt 0.06", "Pt 0.06", "Pt -0.06", "Se -0.05"], "Bader_charges_e": ["Ta +1.75"], "one_electron_levels_in_the_gap_eV": {"HSE06": ["0.04: up, filled, 82% on Se, 18% on Pt", "0.91: up, filled, 66% on Se, 30% on Pt", "1.06: up, filled, 43% on Ta, 39% on Se, 18% on Pt", "1.74: up, empty, 58% on Se, 37% on Pt, 6% on Ta", "1.87: up, empty, 60% on Se, 36% on Pt", "0.48: down, filled, 67% on Se, 32% on Pt", "0.94: down, filled, 65% on Se, 34% on Pt", "1.84: down, empty, 59% on Se, 35% on Pt, 5% on Ta"], "r²SCAN+rVV10 with spin–orbit coupling": ["0.44: filled", "0.75: filled", "0.90: filled", "0.98: filled", "1.22 (×2): empty", "1.26 (×2): empty"]}, "charge_correction_eV": 0.72, "nearest_atoms": ["Ta 0.00 -1.33 -0.33", "Pt 1.75 2.34 -0.01", "Se 0.00 -3.29 -1.75", "Se 1.79 0.23 -1.30", "Se -1.82 0.23 -1.30", "Pt -1.83 2.38 -0.04", "Se -1.87 -1.87 1.34", "Se 1.87 -1.88 1.33", "Pt -1.83 -3.99 -0.08", "Pt 1.83 -3.99 -0.09", "Se -0.01 3.41 -1.28", "Se 1.86 4.45 1.21", "Se -1.84 4.47 1.25", "Se 3.64 1.36 1.22", "Se -3.66 1.33 1.29", "Pt 3.69 -0.80 -0.02", "Pt -3.70 -0.80 0.00"], "next_states_found": [{"higher_by_eV": {"HSE06": 0.02}, "net_spin_μB": 2, "structure": "One Ta lies 0.27 Å along the normal and 0.51 Å sideways from a site of Pt, with 5 Se at 2.43, 2.56 (×2) and 2.58 (×2) Å and 2 Pt at 3.25 Å. A site of Se is empty, and around it Pt–Pt is 3.59 Å, against 3.69 Å in the perfect sheet. The two sites are 2.50 Å apart."}, {"higher_by_eV": {"HSE06": 0.05}, "net_spin_μB": 0, "structure": "One Ta lies 0.28 Å along the normal and 0.48 Å sideways from a site of Pt, with 5 Se at 2.42, 2.52, 2.54 and 2.56 (×2) Å and 3 Pt at 3.24, 3.29 and 3.62 Å. A site of Se is empty, and around it Pt–Pt is 3.54 Å, against 3.69 Å in the perfect sheet. The two sites are 2.50 Å apart. Of the host's atoms, these have drawn apart: Pt–Se from 2.50 to 3.12 Å and Pt–Se from 2.50 to 3.13 Å."}]}], "lowest_neutral_shapes_of_the_search": [{"method": "r²SCAN+rVV10, roughly, in the small cell", "above_the_lowest_eV": 0.0, "net_spin_μB": 1, "structure": "One Ta lies 0.25 Å along the normal and 0.51 Å sideways from a site of Pt, with 5 Se at 2.41, 2.53 (×2), 2.58 and 2.60 Å and 3 Pt at 3.17, 3.32 and 3.56 Å. A site of Se is empty, and around it Pt–Pt is 3.58 Å, against 3.68 Å in the perfect sheet. The two sites are 2.50 Å apart."}, {"method": "r²SCAN+rVV10, roughly, in the small cell", "above_the_lowest_eV": 2.13, "net_spin_μB": 1, "structure": "One Pt lies 0.94 Å along the normal and 1.37 Å sideways from a site of Pt, with 3 Se at 2.34, 2.44 and 3.05 Å, 1 Ta at 2.61 Å and 1 Pt at 2.91 Å. From it, that site's other neighbours are 3 Se at 3.10, 3.52 and 4.01 Å. One Ta lies 0.31 Å along the normal and 0.30 Å sideways from a site of Pt, with 5 Se at 2.51, 2.55 (×2), 2.64 and 2.69 Å and 3 Pt at 2.61, 3.38 and 3.53 Å. A site of Se is empty. Of the host's atoms, these have drawn together: Se–Se from 3.40 to 2.45 Å. The sheet bends by 0.2 Å across the cell."}], "run_times": ["r²SCAN+rVV10 single point in our DFT code (36 atoms): 16 s on 4 vCPUs (AMD EPYC).", "r²SCAN+rVV10 rough relaxations of the search, up to eight in turn, in our DFT code, 16 runs (35 atoms): 68 to 1,753 s each on 4 vCPUs (AMD EPYC 9755).", "relaxations with a learned potential, and not DFT (35 atoms): 8 s on one shared H100.", "r²SCAN+rVV10 single point in our DFT code, 7 runs (74 to 75 atoms): 33 to 325 s each on 16 vCPUs (AMD EPYC, AMD EPYC 9755).", "r²SCAN+rVV10 relaxation in our DFT code, 14 runs (74 atoms): 261 to 522 s each on 16 vCPUs (AMD EPYC 9755).", "HSE06 single point in our DFT code (75 atoms): 15 s on one H200.", "HSE06 relaxation in our DFT code, 18 runs (74 atoms): 12 to 45 s each on one H100.", "HSE06 search for a lower electronic state in our DFT code, 6 runs (74 atoms): 30 to 40 s each on one H100.", "r²SCAN+rVV10 search for a lower electronic state in our DFT code, 6 runs (74 atoms): 412 to 2,348 s each on 16 vCPUs (AMD EPYC 9755).", "screened hybrid single point in our DFT code (75 atoms): 23 s on one H200.", "screened hybrid single point with a search for a lower electronic state in our DFT code, 5 runs (74 atoms): 90 to 112 s each on one H100.", "rev-vdW-DF2 single point in our DFT code (75 atoms): 21 s on 16 vCPUs (AMD EPYC).", "rev-vdW-DF2 relaxation with a search for a lower electronic state in our DFT code, 5 runs (74 atoms): 188 to 302 s each on 16 vCPUs (AMD EPYC 9755).", "r²SCAN+rVV10 spin–orbit single point in our DFT code (75 atoms): 12 s on one H100.", "r²SCAN+rVV10 spin–orbit single point with a search for a lower electronic state in our DFT code, 5 runs (74 atoms): 32 to 54 s each on one H100."]}